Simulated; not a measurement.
{"material": "amorphous Y₀.₆Ge₀.₄O₁.₇ on GaN", "family": "amorphous insulators on GaN and silicon carbide", "design": {"channel": "GaN", "host": "Y", "guest": "Ge", "share": 0.4, "nitrogen": 0}, "what": "one periodic stack of amorphous Y₀.₆Ge₀.₄O₁.₇ and GaN(0001), with two interfaces", "formula": "Ga120Y24Ge16H18N120O77", "method": "Quenched from the melt with the learned potential PET-MAD, and partly relaxed in r²SCAN with the channel's inner planes held. The barriers use this stack's line-up, HSE06 edges for the channel, and dielectric-dependent PBE0 edges for the vibrating glass. The channel is two mirrored halves, whose backs are capped with hydrogen and face each other across a gap.", "check_against_measurements": {"summary": "Barriers for holes were compared with 18 photoemission values from three groups, mostly of simple oxides on GaN. A change of insulator within one group's values was 0.63 eV off, against 1.03 eV for predicting no change, but among the metal oxides alone it was hardly better than predicting no change. Barriers for electrons failed the same check (1.6 eV off, no better than no change), and oxynitrides, the interface's own dipole and the other properties are unchecked.", "properties": {"barrier for holes": {"bar": "missed, with an error in a change of 0.63 eV, where 0.5 was allowed and predicting no change gives 1.03", "least_change_taken_as_resolved": "0.65 eV"}}, "failed": {"barrier for electrons": "an error in a change of 1.63 eV, against a bar of 0.50 and 1.60 for predicting no change"}}, "known_limit": "Against 12 measured cases on GaN and SiC, ten of this method's conduction edges were within about 0.8 eV, as often high as low. MgO's was about 3 eV too low, and that of an oxide of Al and Ti 1.5 eV too high. So a change in the barrier for electrons between insulators was no better than predicting none.", "caveats": ["By our own rule, a cell is partly crystallised if its cations' strongest Bragg peak is over half a perfect crystal's. Glassy ones have 0.15 to 0.4 of it, and some lie between.", "The hybrid's gaps of these glasses can miss those of real films by about 2 eV either way. Silica's is 9.9 eV against a measured 8.9 (Afanas'ev and Stesmans, 2000), and MgO's barriers on GaN are 2.3 eV for holes and 0.1 for electrons, against a measured 1.2 and 2.8 (Supardan and colleagues, 2019)."], "quench_ps": 13.8, "partly_crystallised": false, "strongest_bragg_peak_of_the_cations": 0.223, "barriers_ev": {"electrons": 1.481, "holes": 1.126}, "r2scan_gap_at_one_k_point_ev": 2.268, "largest_force_left_ev_angstrom": 0.094, "structure_from_learned_potential": {"lattice_angstrom": [[9.567, 5.524, 0.0], [-9.567, 5.524, 0.0], [0.0, 0.0, 46.269]], "sites_fractional": [["Ga", 0.0057, 0.4981, 0.6081], ["Ga", 0.1654, 0.8303, 0.6062], ["Ga", 0.9948, 0.9943, 0.6048], ["Ga", 0.1686, 0.3295, 0.6088], ["Ga", 0.34, 0.6641, 0.6092], ["Ga", 0.3326, 0.1618, 0.6044], ["Ga", 0.5006, 0.4993, 0.6065], ["Ga", 0.6689, 0.834, 0.6048], ["Ga", 0.4973, 0.9966, 0.6052], ["Ga", 0.6678, 0.3374, 0.606], ["Ga", 0.831, 0.6608, 0.6035], ["Ga", 0.8303, 0.1639, 0.6072], ["N", 0.1728, 0.6662, 0.5945], ["N", 0.3308, 0.9949, 0.5916], ["N", 0.1654, 0.1629, 0.5928], ["N", 0.3329, 0.4965, 0.5934], ["N", 0.4986, 0.8307, 0.5924], ["N", 0.4987, 0.3329, 0.5926], ["N", 0.6645, 0.6647, 0.5916], ["N", 0.8312, 0.0007, 0.5914], ["N", 0.6639, 0.1667, 0.5933], ["N", 0.8392, 0.4972, 0.5917], ["N", 1.0, 0.8289, 0.5919], ["N", 0.0014, 0.329, 0.5936], ["Ga", 0.1678, 0.6663, 0.5513], ["Ga", 0.3328, 0.999, 0.5497], ["Ga", 0.1664, 0.167, 0.5505], ["Ga", 0.3329, 0.4995, 0.551], ["Ga", 0.499, 0.8322, 0.5503], ["Ga", 0.5002, 0.3339, 0.5502], ["Ga", 0.6659, 0.6663, 0.5497], ["Ga", 0.8328, 0.0005, 0.5498], ["Ga", 0.6668, 0.1669, 0.5506], ["Ga", 0.8348, 0.4992, 0.55], ["Ga", 0.0006, 0.833, 0.5499], ["Ga", 0.0004, 0.3327, 0.5512], ["N", 0.0, 0.5, 0.5364], ["N", 0.1667, 0.8333, 0.5364], ["N", 0.0, 0.0, 0.5364], ["N", 0.1667, 0.3333, 0.5364], ["N", 0.3333, 0.6667, 0.5364], ["N", 0.3333, 0.1667, 0.5364], ["N", 0.5, 0.5, 0.5364], ["N", 0.6667, 0.8333, 0.5364], ["N", 0.5, 0.0, 0.5364], ["N", 0.6667, 0.3333, 0.5364], ["N", 0.8333, 0.6667, 0.5364], ["N", 0.8333, 0.1667, 0.5364], ["Ga", 0.0, 0.5, 0.4941], ["Ga", 0.1667, 0.8333, 0.4941], ["Ga", 0.0, 0.0, 0.4941], ["Ga", 0.1667, 0.3333, 0.4941], ["Ga", 0.3333, 0.6667, 0.4941], ["Ga", 0.3333, 0.1667, 0.4941], ["Ga", 0.5, 0.5, 0.4941], ["Ga", 0.6667, 0.8333, 0.4941], ["Ga", 0.5, 0.0, 0.4941], ["Ga", 0.6667, 0.3333, 0.4941], ["Ga", 0.8333, 0.6667, 0.4941], ["Ga", 0.8333, 0.1667, 0.4941], ["N", 0.1667, 0.6667, 0.4803], ["N", 0.3333, 1.0, 0.4803], ["N", 0.1667, 0.1667, 0.4803], ["N", 0.3333, 0.5, 0.4803], ["N", 0.5, 0.8333, 0.4803], ["N", 0.5, 0.3333, 0.4803], ["N", 0.6667, 0.6667, 0.4803], ["N", 0.8333, 1.0, 0.4803], ["N", 0.6667, 0.1667, 0.4803], ["N", 0.8333, 0.5, 0.4803], ["N", 0.0, 0.8333, 0.4803], ["N", 1.0, 0.3333, 0.4803], ["Ga", 0.1667, 0.6667, 0.438], ["Ga", 0.3333, 1.0, 0.438], ["Ga", 0.1667, 0.1667, 0.438], ["Ga", 0.3333, 0.5, 0.438], ["Ga", 0.5, 0.8333, 0.438], ["Ga", 0.5, 0.3333, 0.438], ["Ga", 0.6667, 0.6667, 0.438], ["Ga", 0.8333, 1.0, 0.438], ["Ga", 0.6667, 0.1667, 0.438], ["Ga", 0.8333, 0.5, 0.438], ["Ga", 0.0, 0.8333, 0.438], ["Ga", 1.0, 0.3333, 0.438], ["N", 0.0, 0.5, 0.4242], ["N", 0.1667, 0.8333, 0.4242], ["N", 0.0, 0.0, 0.4242], ["N", 0.1667, 0.3333, 0.4242], ["N", 0.3333, 0.6667, 0.4242], ["N", 0.3333, 0.1667, 0.4242], ["N", 0.5, 0.5, 0.4242], ["N", 0.6667, 0.8333, 0.4242], ["N", 0.5, 0.0, 0.4242], ["N", 0.6667, 0.3333, 0.4242], ["N", 0.8333, 0.6667, 0.4242], ["N", 0.8333, 0.1667, 0.4242], ["Ga", 0.0, 0.5, 0.3819], ["Ga", 0.1667, 0.8333, 0.3819], ["Ga", 0.0, 0.0, 0.3819], ["Ga", 0.1667, 0.3333, 0.3819], ["Ga", 0.3333, 0.6667, 0.3819], ["Ga", 0.3333, 0.1667, 0.3819], ["Ga", 0.5, 0.5, 0.3819], ["Ga", 0.6667, 0.8333, 0.3819], ["Ga", 0.5, 0.0, 0.3819], ["Ga", 0.6667, 0.3333, 0.3819], ["Ga", 0.8333, 0.6667, 0.3819], ["Ga", 0.8333, 0.1667, 0.3819], ["N", 0.1667, 0.6667, 0.368], ["N", 0.3333, 1.0, 0.368], ["N", 0.1667, 0.1667, 0.368], ["N", 0.3333, 0.5, 0.368], ["N", 0.5, 0.8333, 0.368], ["N", 0.5, 0.3333, 0.368], ["N", 0.6667, 0.6667, 0.368], ["N", 0.8333, 1.0, 0.368], ["N", 0.6667, 0.1667, 0.368], ["N", 0.8333, 0.5, 0.368], ["N", 0.0, 0.8333, 0.368], ["N", 1.0, 0.3333, 0.368], ["H", 0.3333, 1.0, 0.346], ["H", 0.1667, 0.1667, 0.346], ["H", 0.3333, 0.5, 0.346], ["H", 0.5, 0.8333, 0.346], ["H", 0.6667, 0.6667, 0.346], ["H", 0.6667, 0.1667, 0.346], ["H", 0.8333, 0.5, 0.346], ["H", 0.0, 0.8333, 0.346], ["H", 1.0, 0.3333, 0.346], ["Ga", 0.999, 0.5, 0.9996], ["Ga", 0.1706, 0.8354, 0.9987], ["Ga", 0.0021, 0.0035, 0.9995], ["Ga", 0.163, 0.336, 0.0007], ["Ga", 0.3498, 0.6822, 0.997], ["Ga", 0.3323, 0.1739, 0.0035], ["Ga", 0.4885, 0.5084, 0.0018], ["Ga", 0.6736, 0.8364, 0.0011], ["Ga", 0.491, 0.9834, 0.9991], ["Ga", 0.6541, 0.3349, 0.9966], ["Ga", 0.832, 0.6649, 0.0009], ["Ga", 0.8303, 0.1672, 0.9983], ["N", 0.1701, 0.6679, 0.0119], ["N", 0.3325, 0.0029, 0.013], ["N", 0.1627, 0.1684, 0.0151], ["N", 0.323, 0.502, 0.0155], ["N", 0.5115, 0.8342, 0.0164], ["N", 0.4987, 0.3434, 0.0147], ["N", 0.6664, 0.6654, 0.0136], ["N", 0.8366, 0.0035, 0.0137], ["N", 0.6562, 0.1642, 0.0103], ["N", 0.828, 0.4947, 0.0128], ["N", 0.0012, 0.8344, 0.0128], ["N", 0.9943, 0.3338, 0.0137], ["Ga", 0.1679, 0.6665, 0.055], ["Ga", 0.3333, 0.9996, 0.0559], ["Ga", 0.1654, 0.167, 0.0566], ["Ga", 0.3316, 0.5003, 0.0566], ["Ga", 0.5009, 0.8327, 0.0571], ["Ga", 0.5012, 0.3354, 0.0565], ["Ga", 0.6666, 0.6666, 0.0563], ["Ga", 0.8339, 0.0008, 0.0559], ["Ga", 0.6651, 0.1663, 0.0544], ["Ga", 0.8324, 0.4984, 0.0555], ["Ga", 0.0009, 0.8341, 0.0556], ["Ga", 0.9992, 0.3334, 0.0558], ["N", 0.0, 0.5, 0.07], ["N", 0.1667, 0.8333, 0.07], ["N", 0.0, 0.0, 0.07], ["N", 0.1667, 0.3333, 0.07], ["N", 0.3333, 0.6667, 0.07], ["N", 0.3333, 0.1667, 0.07], ["N", 0.5, 0.5, 0.07], ["N", 0.6667, 0.8333, 0.07], ["N", 0.5, 0.0, 0.07], ["N", 0.6667, 0.3333, 0.07], ["N", 0.8333, 0.6667, 0.07], ["N", 0.8333, 0.1667, 0.07], ["Ga", 0.0, 0.5, 0.1123], ["Ga", 0.1667, 0.8333, 0.1123], ["Ga", 0.0, 0.0, 0.1123], ["Ga", 0.1667, 0.3333, 0.1123], ["Ga", 0.3333, 0.6667, 0.1123], ["Ga", 0.3333, 0.1667, 0.1123], ["Ga", 0.5, 0.5, 0.1123], ["Ga", 0.6667, 0.8333, 0.1123], ["Ga", 0.5, 0.0, 0.1123], ["Ga", 0.6667, 0.3333, 0.1123], ["Ga", 0.8333, 0.6667, 0.1123], ["Ga", 0.8333, 0.1667, 0.1123], ["N", 0.1667, 0.6667, 0.1261], ["N", 0.3333, 1.0, 0.1261], ["N", 0.1667, 0.1667, 0.1261], ["N", 0.3333, 0.5, 0.1261], ["N", 0.5, 0.8333, 0.1261], ["N", 0.5, 0.3333, 0.1261], ["N", 0.6667, 0.6667, 0.1261], ["N", 0.8333, 1.0, 0.1261], ["N", 0.6667, 0.1667, 0.1261], ["N", 0.8333, 0.5, 0.1261], ["N", 0.0, 0.8333, 0.1261], ["N", 1.0, 0.3333, 0.1261], ["Ga", 0.1667, 0.6667, 0.1684], ["Ga", 0.3333, 1.0, 0.1684], ["Ga", 0.1667, 0.1667, 0.1684], ["Ga", 0.3333, 0.5, 0.1684], ["Ga", 0.5, 0.8333, 0.1684], ["Ga", 0.5, 0.3333, 0.1684], ["Ga", 0.6667, 0.6667, 0.1684], ["Ga", 0.8333, 1.0, 0.1684], ["Ga", 0.6667, 0.1667, 0.1684], ["Ga", 0.8333, 0.5, 0.1684], ["Ga", 0.0, 0.8333, 0.1684], ["Ga", 1.0, 0.3333, 0.1684], ["N", 0.0, 0.5, 0.1822], ["N", 0.1667, 0.8333, 0.1822], ["N", 0.0, 0.0, 0.1822], ["N", 0.1667, 0.3333, 0.1822], ["N", 0.3333, 0.6667, 0.1822], ["N", 0.3333, 0.1667, 0.1822], ["N", 0.5, 0.5, 0.1822], ["N", 0.6667, 0.8333, 0.1822], ["N", 0.5, 0.0, 0.1822], ["N", 0.6667, 0.3333, 0.1822], ["N", 0.8333, 0.6667, 0.1822], ["N", 0.8333, 0.1667, 0.1822], ["Ga", 0.0, 0.5, 0.2245], ["Ga", 0.1667, 0.8333, 0.2245], ["Ga", 0.0, 0.0, 0.2245], ["Ga", 0.1667, 0.3333, 0.2245], ["Ga", 0.3333, 0.6667, 0.2245], ["Ga", 0.3333, 0.1667, 0.2245], ["Ga", 0.5, 0.5, 0.2245], ["Ga", 0.6667, 0.8333, 0.2245], ["Ga", 0.5, 0.0, 0.2245], ["Ga", 0.6667, 0.3333, 0.2245], ["Ga", 0.8333, 0.6667, 0.2245], ["Ga", 0.8333, 0.1667, 0.2245], ["N", 0.1667, 0.6667, 0.2384], ["N", 0.3333, 1.0, 0.2384], ["N", 0.1667, 0.1667, 0.2384], ["N", 0.3333, 0.5, 0.2384], ["N", 0.5, 0.8333, 0.2384], ["N", 0.5, 0.3333, 0.2384], ["N", 0.6667, 0.6667, 0.2384], ["N", 0.8333, 1.0, 0.2384], ["N", 0.6667, 0.1667, 0.2384], ["N", 0.8333, 0.5, 0.2384], ["N", 0.0, 0.8333, 0.2384], ["N", 1.0, 0.3333, 0.2384], ["H", 0.3333, 1.0, 0.2604], ["H", 0.1667, 0.1667, 0.2604], ["H", 0.3333, 0.5, 0.2604], ["H", 0.5, 0.8333, 0.2604], ["H", 0.6667, 0.6667, 0.2604], ["H", 0.6667, 0.1667, 0.2604], ["H", 0.8333, 0.5, 0.2604], ["H", 0.0, 0.8333, 0.2604], ["H", 1.0, 0.3333, 0.2604], ["O", 0.8121, 0.1563, 0.6473], ["Y", 0.1038, 0.0873, 0.8043], ["O", 0.9718, 0.852, 0.8076], ["O", 0.3674, 0.6422, 0.6495], ["O", 0.4976, 0.7061, 0.8583], ["O", 0.2617, 0.7223, 0.8873], ["O", 0.8981, 0.5197, 0.8181], ["Ge", 0.5885, 0.8561, 0.8796], ["O", 0.6492, 0.8352, 0.6443], ["Y", 0.6367, 0.993, 0.6775], ["O", 0.6893, 0.1808, 0.7039], ["O", 0.8442, 0.6608, 0.9607], ["Ge", 0.2551, 0.8483, 0.8617], ["O", 0.1067, 0.3511, 0.7488], ["O", 0.9933, 0.515, 0.9583], ["O", 0.9035, 0.2755, 0.7847], ["O", 0.1876, 0.6349, 0.7159], ["Ge", 0.9987, 0.672, 0.9463], ["O", 0.9822, 0.3147, 0.6963], ["Y", 0.596, 0.1733, 0.8859], ["Y", 0.0755, 0.725, 0.8073], ["O", 0.5293, 0.5892, 0.8113], ["O", 0.1353, 0.0621, 0.6886], ["Ge", 0.1488, 0.1882, 0.9438], ["O", 0.7598, 0.8871, 0.8832], ["Y", 0.4018, 0.7047, 0.8149], ["Y", 0.8257, 0.009, 0.9277], ["O", 0.5183, 0.5122, 0.6484], ["Y", 0.7169, 0.5196, 0.9209], ["O", 0.1523, 0.8209, 0.9569], ["O", 0.7798, 0.381, 0.899], ["Ge", 0.2159, 0.5477, 0.8736], ["O", 0.1202, 0.1303, 0.7552], ["O", 0.0175, 0.0268, 0.9592], ["O", 0.5157, 0.3401, 0.9029], ["O", 0.3794, 0.4542, 0.7618], ["O", 0.3486, 0.1435, 0.6442], ["O", 0.7776, 0.3909, 0.7489], ["O", 0.683, 0.6701, 0.6856], ["O", 0.0466, 0.4521, 0.8871], ["Y", 0.9159, 0.5368, 0.8672], ["Y", 0.5642, 0.2451, 0.7301], ["Ge", 0.3291, 0.9904, 0.6615], ["O", 0.5202, 0.9595, 0.8707], ["O", 0.5503, 0.3592, 0.7895], ["O", 0.0372, 0.1861, 0.9135], ["Y", 0.1995, 0.2218, 0.8767], ["O", 0.7515, 0.6033, 0.8683], ["Ge", 0.2253, 0.6924, 0.7505], ["O", 0.6988, 0.9685, 0.7512], ["O", 0.6952, 0.8344, 0.9603], ["O", 0.3272, 0.2218, 0.9655], ["O", 0.0278, 0.4916, 0.6473], ["O", 0.8171, 0.6519, 0.6427], ["Ge", 0.5413, 0.684, 0.6652], ["Y", 0.8742, 0.6099, 0.7366], ["O", 0.9573, 0.968, 0.6431], ["O", 0.2952, 0.8381, 0.8257], ["Y", 0.72, 0.8107, 0.7256], ["Y", 0.3482, 0.884, 0.9256], ["O", 0.5705, 0.3844, 0.6937], ["Ge", 0.4476, 0.2357, 0.8199], ["O", 0.4694, 0.978, 0.6457], ["O", 0.8251, 0.0143, 0.7017], ["O", 0.0509, 0.0556, 0.8508], ["O", 0.1687, 0.85, 0.6481], ["O", 0.1557, 0.3334, 0.9608], ["O", 0.6823, 0.6155, 0.7556], ["Ge", 0.5494, 0.7062, 0.9405], ["O", 0.755, 0.1297, 0.9041], ["Y", 0.8365, 0.3535, 0.6722], ["O", 0.8488, 0.5556, 0.6908], ["Y", 0.9637, 0.8175, 0.6714], ["O", 0.0651, 0.7654, 0.8555], ["O", 0.3047, 0.1017, 0.8032], ["O", 0.8363, 0.1655, 0.9594], ["Y", 0.1687, 0.9931, 0.7294], ["O", 0.3574, 0.0114, 0.6986], ["O", 0.1644, 0.5745, 0.7819], ["Ge", 0.5681, 0.9601, 0.7741], ["O", 0.5333, 0.776, 0.6968], ["O", 0.1532, 0.3088, 0.8088], ["O", 0.5193, 0.8186, 0.9175], ["O", 0.3989, 0.846, 0.9696], ["O", 0.1991, 0.5673, 0.8372], ["Y", 0.1839, 0.5006, 0.6806], ["O", 0.1127, 0.7647, 0.7566], ["Y", 0.5238, 0.5226, 0.8656], ["Y", 0.8997, 0.8349, 0.8532], ["O", 0.2641, 0.3822, 0.7056], ["O", 0.5846, 0.9101, 0.8078], ["O", 0.9356, 0.8224, 0.7198], ["O", 0.3505, 0.2238, 0.7292], ["O", 0.5926, 0.2324, 0.835], ["Y", 0.7461, 0.3289, 0.7967], ["O", 0.2603, 0.1713, 0.9177], ["O", 0.3977, 0.8006, 0.7642], ["O", 0.3057, 0.9892, 0.884], ["O", 0.5792, 0.1213, 0.768], ["O", 0.3004, 0.4554, 0.8826], ["Y", 0.9221, 0.3228, 0.9236], ["O", 0.6094, 0.3597, 0.9578], ["O", 0.957, 0.661, 0.9104], ["O", 0.1842, 0.3192, 0.6487], ["O", 0.4388, 0.6035, 0.9683], ["O", 0.3893, 0.3097, 0.8459], ["Ge", 0.5403, 0.512, 0.7796], ["Y", 0.998, 0.1422, 0.672], ["Ge", 0.6877, 0.5186, 0.6685], ["O", 0.5838, 0.6125, 0.9154], ["Ge", 0.2477, 0.3093, 0.7415], ["O", 0.6795, 0.3724, 0.6452], ["Y", 0.3488, 0.2811, 0.6796], ["Ge", 0.4422, 0.2409, 0.9356], ["O", 0.4791, 0.1044, 0.931], ["Y", 0.8602, 0.1988, 0.7357], ["Ge", 0.0879, 0.3823, 0.7857]]}, "structure_after_r2scan": {"lattice_angstrom": [[9.567, 5.524, 0.0], [-9.567, 5.524, 0.0], [0.0, 0.0, 46.269]], "sites_fractional": [["Ga", 0.007, 0.4989, 0.6083], ["Ga", 0.1666, 0.8313, 0.6064], ["Ga", 0.9963, 0.9959, 0.6051], ["Ga", 0.1704, 0.3307, 0.6088], ["Ga", 0.3415, 0.665, 0.6092], ["Ga", 0.3341, 0.1631, 0.6045], ["Ga", 0.5019, 0.5005, 0.6067], ["Ga", 0.6703, 0.8351, 0.6048], ["Ga", 0.4986, 0.9972, 0.6053], ["Ga", 0.6693, 0.3385, 0.6063], ["Ga", 0.8325, 0.6618, 0.6039], ["Ga", 0.8319, 0.1651, 0.6074], ["N", 0.1742, 0.6674, 0.5946], ["N", 0.3322, 0.9959, 0.5917], ["N", 0.167, 0.1638, 0.5929], ["N", 0.3346, 0.4977, 0.5934], ["N", 0.5, 0.8316, 0.5925], ["N", 0.5003, 0.3342, 0.5927], ["N", 0.6661, 0.6656, 0.5918], ["N", 0.8326, 0.0017, 0.5915], ["N", 0.6651, 0.1675, 0.5935], ["N", 0.8405, 0.4983, 0.5919], ["N", 0.0013, 0.8303, 0.5921], ["N", 0.0028, 0.3299, 0.5937], ["Ga", 0.168, 0.6664, 0.5513], ["Ga", 0.333, 0.9991, 0.5498], ["Ga", 0.1665, 0.1671, 0.5506], ["Ga", 0.3331, 0.4996, 0.551], ["Ga", 0.4991, 0.8324, 0.5504], ["Ga", 0.5004, 0.3342, 0.5503], ["Ga", 0.6661, 0.6664, 0.5499], ["Ga", 0.8331, 0.0008, 0.5499], ["Ga", 0.667, 0.167, 0.5507], ["Ga", 0.835, 0.4995, 0.5502], ["Ga", 0.0006, 0.8332, 0.55], ["Ga", 0.0006, 0.3328, 0.5513], ["N", 0.0, 0.5, 0.5364], ["N", 0.1667, 0.8333, 0.5364], ["N", 0.0, 0.0, 0.5364], ["N", 0.1667, 0.3333, 0.5364], ["N", 0.3333, 0.6667, 0.5364], ["N", 0.3333, 0.1667, 0.5364], ["N", 0.5, 0.5, 0.5364], ["N", 0.6667, 0.8333, 0.5364], ["N", 0.5, 0.0, 0.5364], ["N", 0.6667, 0.3333, 0.5364], ["N", 0.8333, 0.6667, 0.5364], ["N", 0.8333, 0.1667, 0.5364], ["Ga", 0.0, 0.5, 0.4941], ["Ga", 0.1667, 0.8333, 0.4941], ["Ga", 0.0, 0.0, 0.4941], ["Ga", 0.1667, 0.3333, 0.4941], ["Ga", 0.3333, 0.6667, 0.4941], ["Ga", 0.3333, 0.1667, 0.4941], ["Ga", 0.5, 0.5, 0.4941], ["Ga", 0.6667, 0.8333, 0.4941], ["Ga", 0.5, 0.0, 0.4941], ["Ga", 0.6667, 0.3333, 0.4941], ["Ga", 0.8333, 0.6667, 0.4941], ["Ga", 0.8333, 0.1667, 0.4941], ["N", 0.1667, 0.6667, 0.4803], ["N", 0.3333, 1.0, 0.4803], ["N", 0.1667, 0.1667, 0.4803], ["N", 0.3333, 0.5, 0.4803], ["N", 0.5, 0.8333, 0.4803], ["N", 0.5, 0.3333, 0.4803], ["N", 0.6667, 0.6667, 0.4803], ["N", 0.8333, 1.0, 0.4803], ["N", 0.6667, 0.1667, 0.4803], ["N", 0.8333, 0.5, 0.4803], ["N", 0.0, 0.8333, 0.4803], ["N", 1.0, 0.3333, 0.4803], ["Ga", 0.1667, 0.6667, 0.438], ["Ga", 0.3333, 1.0, 0.438], ["Ga", 0.1667, 0.1667, 0.438], ["Ga", 0.3333, 0.5, 0.438], ["Ga", 0.5, 0.8333, 0.438], ["Ga", 0.5, 0.3333, 0.438], ["Ga", 0.6667, 0.6667, 0.438], ["Ga", 0.8333, 1.0, 0.438], ["Ga", 0.6667, 0.1667, 0.438], ["Ga", 0.8333, 0.5, 0.438], ["Ga", 0.0, 0.8333, 0.438], ["Ga", 1.0, 0.3333, 0.438], ["N", 0.0, 0.5, 0.4242], ["N", 0.1667, 0.8333, 0.4242], ["N", 0.0, 0.0, 0.4242], ["N", 0.1667, 0.3333, 0.4242], ["N", 0.3333, 0.6667, 0.4242], ["N", 0.3333, 0.1667, 0.4242], ["N", 0.5, 0.5, 0.4242], ["N", 0.6667, 0.8333, 0.4242], ["N", 0.5, 0.0, 0.4242], ["N", 0.6667, 0.3333, 0.4242], ["N", 0.8333, 0.6667, 0.4242], ["N", 0.8333, 0.1667, 0.4242], ["Ga", 0.0, 0.5, 0.3819], ["Ga", 0.1667, 0.8333, 0.3819], ["Ga", 0.0, 0.0, 0.3819], ["Ga", 0.1667, 0.3333, 0.3819], ["Ga", 0.3333, 0.6667, 0.3819], ["Ga", 0.3333, 0.1667, 0.3819], ["Ga", 0.5, 0.5, 0.3819], ["Ga", 0.6667, 0.8333, 0.3819], ["Ga", 0.5, 0.0, 0.3819], ["Ga", 0.6667, 0.3333, 0.3819], ["Ga", 0.8333, 0.6667, 0.3819], ["Ga", 0.8333, 0.1667, 0.3819], ["N", 0.1667, 0.6667, 0.368], ["N", 0.3333, 1.0, 0.368], ["N", 0.1667, 0.1667, 0.368], ["N", 0.3333, 0.5, 0.368], ["N", 0.5, 0.8333, 0.368], ["N", 0.5, 0.3333, 0.368], ["N", 0.6667, 0.6667, 0.368], ["N", 0.8333, 1.0, 0.368], ["N", 0.6667, 0.1667, 0.368], ["N", 0.8333, 0.5, 0.368], ["N", 0.0, 0.8333, 0.368], ["N", 1.0, 0.3333, 0.368], ["H", 0.3333, 1.0, 0.346], ["H", 0.1667, 0.1667, 0.346], ["H", 0.3333, 0.5, 0.346], ["H", 0.5, 0.8333, 0.346], ["H", 0.6667, 0.6667, 0.346], ["H", 0.6667, 0.1667, 0.346], ["H", 0.8333, 0.5, 0.346], ["H", 0.0, 0.8333, 0.346], ["H", 1.0, 0.3333, 0.346], ["Ga", 0.9999, 0.5009, 0.9996], ["Ga", 0.1715, 0.8365, 0.9987], ["Ga", 0.0032, 0.0048, 0.9992], ["Ga", 0.1643, 0.337, 0.0007], ["Ga", 0.3506, 0.6836, 0.9971], ["Ga", 0.3322, 0.1733, 0.0033], ["Ga", 0.4893, 0.5096, 0.0018], ["Ga", 0.6745, 0.8374, 0.0012], ["Ga", 0.4919, 0.9846, 0.9992], ["Ga", 0.6537, 0.3366, 0.9966], ["Ga", 0.8329, 0.6661, 0.0009], ["Ga", 0.831, 0.1684, 0.9983], ["N", 0.1707, 0.6691, 0.012], ["N", 0.3333, 0.0033, 0.0132], ["N", 0.1636, 0.1693, 0.0151], ["N", 0.3241, 0.5034, 0.0156], ["N", 0.5121, 0.8351, 0.0165], ["N", 0.4977, 0.3436, 0.0145], ["N", 0.6672, 0.6663, 0.0137], ["N", 0.8378, 0.0049, 0.0137], ["N", 0.6569, 0.166, 0.0103], ["N", 0.8286, 0.4955, 0.0128], ["N", 0.0021, 0.8356, 0.0128], ["N", 0.9956, 0.3349, 0.0136], ["Ga", 0.1681, 0.6667, 0.055], ["Ga", 0.3333, 0.9997, 0.0559], ["Ga", 0.1654, 0.167, 0.0566], ["Ga", 0.3316, 0.5005, 0.0566], ["Ga", 0.501, 0.8328, 0.0571], ["Ga", 0.5009, 0.3354, 0.0563], ["Ga", 0.6666, 0.6667, 0.0563], ["Ga", 0.8341, 0.001, 0.0558], ["Ga", 0.6649, 0.1665, 0.0543], ["Ga", 0.8323, 0.4984, 0.0554], ["Ga", 0.001, 0.8344, 0.0555], ["Ga", 0.9994, 0.3335, 0.0557], ["N", 0.0, 0.5, 0.07], ["N", 0.1667, 0.8333, 0.07], ["N", 0.0, 0.0, 0.07], ["N", 0.1667, 0.3333, 0.07], ["N", 0.3333, 0.6667, 0.07], ["N", 0.3333, 0.1667, 0.07], ["N", 0.5, 0.5, 0.07], ["N", 0.6667, 0.8333, 0.07], ["N", 0.5, 0.0, 0.07], ["N", 0.6667, 0.3333, 0.07], ["N", 0.8333, 0.6667, 0.07], ["N", 0.8333, 0.1667, 0.07], ["Ga", 0.0, 0.5, 0.1123], ["Ga", 0.1667, 0.8333, 0.1123], ["Ga", 0.0, 0.0, 0.1123], ["Ga", 0.1667, 0.3333, 0.1123], ["Ga", 0.3333, 0.6667, 0.1123], ["Ga", 0.3333, 0.1667, 0.1123], ["Ga", 0.5, 0.5, 0.1123], ["Ga", 0.6667, 0.8333, 0.1123], ["Ga", 0.5, 0.0, 0.1123], ["Ga", 0.6667, 0.3333, 0.1123], ["Ga", 0.8333, 0.6667, 0.1123], ["Ga", 0.8333, 0.1667, 0.1123], ["N", 0.1667, 0.6667, 0.1261], ["N", 0.3333, 1.0, 0.1261], ["N", 0.1667, 0.1667, 0.1261], ["N", 0.3333, 0.5, 0.1261], ["N", 0.5, 0.8333, 0.1261], ["N", 0.5, 0.3333, 0.1261], ["N", 0.6667, 0.6667, 0.1261], ["N", 0.8333, 1.0, 0.1261], ["N", 0.6667, 0.1667, 0.1261], ["N", 0.8333, 0.5, 0.1261], ["N", 0.0, 0.8333, 0.1261], ["N", 1.0, 0.3333, 0.1261], ["Ga", 0.1667, 0.6667, 0.1684], ["Ga", 0.3333, 1.0, 0.1684], ["Ga", 0.1667, 0.1667, 0.1684], ["Ga", 0.3333, 0.5, 0.1684], ["Ga", 0.5, 0.8333, 0.1684], ["Ga", 0.5, 0.3333, 0.1684], ["Ga", 0.6667, 0.6667, 0.1684], ["Ga", 0.8333, 1.0, 0.1684], ["Ga", 0.6667, 0.1667, 0.1684], ["Ga", 0.8333, 0.5, 0.1684], ["Ga", 0.0, 0.8333, 0.1684], ["Ga", 1.0, 0.3333, 0.1684], ["N", 0.0, 0.5, 0.1822], ["N", 0.1667, 0.8333, 0.1822], ["N", 0.0, 0.0, 0.1822], ["N", 0.1667, 0.3333, 0.1822], ["N", 0.3333, 0.6667, 0.1822], ["N", 0.3333, 0.1667, 0.1822], ["N", 0.5, 0.5, 0.1822], ["N", 0.6667, 0.8333, 0.1822], ["N", 0.5, 0.0, 0.1822], ["N", 0.6667, 0.3333, 0.1822], ["N", 0.8333, 0.6667, 0.1822], ["N", 0.8333, 0.1667, 0.1822], ["Ga", 0.0, 0.5, 0.2245], ["Ga", 0.1667, 0.8333, 0.2245], ["Ga", 0.0, 0.0, 0.2245], ["Ga", 0.1667, 0.3333, 0.2245], ["Ga", 0.3333, 0.6667, 0.2245], ["Ga", 0.3333, 0.1667, 0.2245], ["Ga", 0.5, 0.5, 0.2245], ["Ga", 0.6667, 0.8333, 0.2245], ["Ga", 0.5, 0.0, 0.2245], ["Ga", 0.6667, 0.3333, 0.2245], ["Ga", 0.8333, 0.6667, 0.2245], ["Ga", 0.8333, 0.1667, 0.2245], ["N", 0.1667, 0.6667, 0.2384], ["N", 0.3333, 1.0, 0.2384], ["N", 0.1667, 0.1667, 0.2384], ["N", 0.3333, 0.5, 0.2384], ["N", 0.5, 0.8333, 0.2384], ["N", 0.5, 0.3333, 0.2384], ["N", 0.6667, 0.6667, 0.2384], ["N", 0.8333, 1.0, 0.2384], ["N", 0.6667, 0.1667, 0.2384], ["N", 0.8333, 0.5, 0.2384], ["N", 0.0, 0.8333, 0.2384], ["N", 1.0, 0.3333, 0.2384], ["H", 0.3333, 1.0, 0.2604], ["H", 0.1667, 0.1667, 0.2604], ["H", 0.3333, 0.5, 0.2604], ["H", 0.5, 0.8333, 0.2604], ["H", 0.6667, 0.6667, 0.2604], ["H", 0.6667, 0.1667, 0.2604], ["H", 0.8333, 0.5, 0.2604], ["H", 0.0, 0.8333, 0.2604], ["H", 1.0, 0.3333, 0.2604], ["O", 0.8162, 0.1599, 0.6476], ["Y", 0.1018, 0.0854, 0.8042], ["O", 0.9716, 0.8514, 0.8069], ["O", 0.3715, 0.6454, 0.6494], ["O", 0.4975, 0.709, 0.8589], ["O", 0.2554, 0.7208, 0.8878], ["O", 0.8977, 0.5222, 0.8178], ["Ge", 0.587, 0.8583, 0.8802], ["O", 0.6542, 0.8384, 0.6443], ["Y", 0.6415, 0.9965, 0.6775], ["O", 0.6921, 0.1831, 0.7042], ["O", 0.8476, 0.6626, 0.9609], ["Ge", 0.2481, 0.8485, 0.8625], ["O", 0.108, 0.3512, 0.7494], ["O", 0.9955, 0.5162, 0.9583], ["O", 0.9046, 0.2808, 0.7847], ["O", 0.2023, 0.6385, 0.716], ["Ge", 0.0021, 0.6739, 0.9462], ["O", 0.9852, 0.3195, 0.6969], ["Y", 0.5996, 0.1798, 0.8862], ["Y", 0.0773, 0.7263, 0.8072], ["O", 0.5307, 0.5957, 0.8111], ["O", 0.1365, 0.0627, 0.6889], ["Ge", 0.1505, 0.1897, 0.9434], ["O", 0.7587, 0.8893, 0.8831], ["Y", 0.4038, 0.7098, 0.8156], ["Y", 0.825, 0.0102, 0.9277], ["O", 0.5225, 0.5158, 0.6485], ["Y", 0.7214, 0.5235, 0.9212], ["O", 0.1553, 0.8223, 0.9571], ["O", 0.7833, 0.3838, 0.8996], ["Ge", 0.2139, 0.5502, 0.8735], ["O", 0.1228, 0.1313, 0.7553], ["O", 0.0184, 0.0282, 0.9589], ["O", 0.5241, 0.3467, 0.9024], ["O", 0.3779, 0.4552, 0.7621], ["O", 0.3508, 0.1464, 0.6443], ["O", 0.7756, 0.3938, 0.7494], ["O", 0.6874, 0.6739, 0.6857], ["O", 0.0432, 0.4468, 0.8856], ["Y", 0.914, 0.537, 0.867], ["Y", 0.5659, 0.2469, 0.7302], ["Ge", 0.3321, 0.9933, 0.6614], ["O", 0.513, 0.9597, 0.8736], ["O", 0.5497, 0.3633, 0.7902], ["O", 0.0347, 0.1858, 0.9137], ["Y", 0.1881, 0.2278, 0.8755], ["O", 0.7515, 0.6052, 0.8688], ["Ge", 0.2298, 0.6932, 0.7508], ["O", 0.7017, 0.971, 0.7519], ["O", 0.6967, 0.836, 0.9606], ["O", 0.3205, 0.2045, 0.9647], ["O", 0.03, 0.4926, 0.6474], ["O", 0.8226, 0.6547, 0.643], ["Ge", 0.5456, 0.6875, 0.6652], ["Y", 0.8733, 0.6121, 0.7372], ["O", 0.9614, 0.9743, 0.6434], ["O", 0.2943, 0.8411, 0.8267], ["Y", 0.7227, 0.814, 0.7259], ["Y", 0.3532, 0.8884, 0.9252], ["O", 0.5742, 0.3882, 0.694], ["Ge", 0.4466, 0.2406, 0.8206], ["O", 0.4723, 0.9799, 0.6459], ["O", 0.8283, 0.018, 0.702], ["O", 0.0463, 0.0535, 0.8503], ["O", 0.1706, 0.8535, 0.6482], ["O", 0.1605, 0.3353, 0.961], ["O", 0.681, 0.6178, 0.7556], ["Ge", 0.551, 0.7071, 0.9409], ["O", 0.7566, 0.1324, 0.904], ["Y", 0.8391, 0.3564, 0.6727], ["O", 0.8516, 0.5574, 0.6914], ["Y", 0.9646, 0.8229, 0.6718], ["O", 0.0597, 0.7644, 0.8552], ["O", 0.3049, 0.1051, 0.8038], ["O", 0.837, 0.1675, 0.9595], ["Y", 0.1715, 0.9949, 0.7296], ["O", 0.3607, 0.0177, 0.6983], ["O", 0.1691, 0.5762, 0.7821], ["Ge", 0.5708, 0.9634, 0.7746], ["O", 0.5376, 0.7796, 0.6967], ["O", 0.148, 0.3061, 0.81], ["O", 0.5199, 0.8184, 0.9181], ["O", 0.402, 0.8495, 0.9694], ["O", 0.1999, 0.5702, 0.837], ["Y", 0.1881, 0.5036, 0.6803], ["O", 0.1152, 0.7638, 0.7562], ["Y", 0.5229, 0.5234, 0.8674], ["Y", 0.8947, 0.8333, 0.8523], ["O", 0.2612, 0.3786, 0.7054], ["O", 0.5873, 0.9164, 0.8087], ["O", 0.9373, 0.8252, 0.7202], ["O", 0.3532, 0.2264, 0.7295], ["O", 0.5921, 0.2374, 0.8355], ["Y", 0.7453, 0.3314, 0.797], ["O", 0.2687, 0.1946, 0.9161], ["O", 0.4003, 0.8042, 0.7651], ["O", 0.2931, 0.9855, 0.8855], ["O", 0.5818, 0.1241, 0.768], ["O", 0.3001, 0.4608, 0.8831], ["Y", 0.9245, 0.3243, 0.9236], ["O", 0.6058, 0.3641, 0.958], ["O", 0.9604, 0.6626, 0.9104], ["O", 0.1878, 0.3219, 0.6487], ["O", 0.4395, 0.6044, 0.9684], ["O", 0.3864, 0.3131, 0.8464], ["Ge", 0.5396, 0.5154, 0.7798], ["Y", 0.0029, 0.1478, 0.6727], ["Ge", 0.6923, 0.5219, 0.6688], ["O", 0.586, 0.614, 0.9159], ["Ge", 0.2489, 0.3104, 0.7416], ["O", 0.6824, 0.3749, 0.6454], ["Y", 0.353, 0.2834, 0.6799], ["Ge", 0.4427, 0.2457, 0.9347], ["O", 0.4806, 0.1098, 0.9301], ["Y", 0.8616, 0.2018, 0.736], ["Ge", 0.0893, 0.3836, 0.7862]]}, "definitions": "The barrier for holes is the channel's valence edge less the insulator's, and that for electrons is the insulator's conduction edge less the channel's. By our own rule, the glass's valence edge passes over one filled level for every 20 anions, which in oxides usually puts it 0.2 to 0.7 eV under the highest, and with nitrogen can put it further. Its conduction edge passes over up to as many empty levels that are spread over fewer than ten atoms.", "run_times": ["r²SCAN and HSE06 on the channel's crystal (4 atoms): 11 s on 16 vCPUs (Intel Xeon).", "melt, quench and vibrations of the glass with PET-MAD, 6 runs (108 atoms): 858 to 2,234 s each on 4 vCPUs (AMD EPYC, Intel Xeon).", "r²SCAN relaxation of the glass in the DFT code, 6 runs (108 atoms): 226 to 385 s each on 16 vCPUs (AMD EPYC, Intel Xeon).", "levels of the glass in the DFT code, once with HSE06 and twice with dielectric-dependent PBE0, 6 runs (108 atoms): 315 to 548 s each on 16 vCPUs (AMD EPYC).", "melt and quench of the insulator on the channel with PET-MAD, 10 runs (285 atoms): 666 to 1,454 s each on 16 vCPUs (AMD EPYC, Intel Xeon).", "r²SCAN relaxation of the stack in the DFT code, 10 runs (375 atoms): 498 to 761 s each on 16 vCPUs (AMD EPYC, Intel Xeon)."]}